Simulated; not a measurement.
{"formula": "PtS", "space_group": "P4_2/mmc", "property": "the gap in a hybrid made for molecules, with unscreened exchange at long range", "method": {"name": "a long-range corrected hybrid, starting from the crystal as relaxed in r²SCAN", "program": "dft", "settings": {"hybrid": "CAM-B3LYP"}, "run_in": "CAM-B3LYP", "as_run": ["The DFT code calculated the crystal as relaxed in r²SCAN, with no atom moved, in CAM-B3LYP, which has 19% exact exchange at short range and 65% at long range, with parameters fitted to molecules."], "in_general": "CAM-B3LYP (Yanai et al., 2004) and LC-ωPBE (Vydrov and Scuseria, 2006) lack a crystal's screening. Spin–orbit coupling and zero-point motion are left out. Allowing for those, in our tests CAM-B3LYP's gaps were 1 to 3 eV too wide in semiconductors and main-group oxides, and LC-ωPBE's 4 to 5, reaching 5 and 7 with partly filled d shells. CAM-B3LYP was within about 1 eV in alkali halides and alkaline-earth fluorides. The DFT code gives the levels and the moments. Our own scripts find the band edges, taking levels between the k-mesh's points from a like hybrid of shorter range."}, "notes": ["The DFT code calculated the crystal as relaxed in r²SCAN, with no atom moved, in CAM-B3LYP, which has 19% exact exchange at short range and 65% at long range, with parameters fitted to molecules."], "values": {"band_gap_by_CAM-B3LYP_in_eV": 4.46}, "structure": {"cell": {"a": 3.495, "c": 6.112}, "sites": [["Pt", "2c", 0, 0.5, 0], ["S", "2e", 0, 0, 0.25]], "relaxed_in": "r²SCAN", "starting_structure": "a measured one from the Crystallography Open Database"}, "notes_on_the_results": {"notes": ["Band gap (CAM-B3LYP): 4.46 eV, indirect, from M to a point near k = (0.26, 0, 0.5). The least direct gap is 4.76 eV, at M. r²SCAN's own gap is 0.79 eV, and direct. Here k is in the reciprocal axes of the conventional cell."]}, "run_times": {"this_calculation": ["CAM-B3LYP single point (4 atoms, 216 k-points): 16 s on 16 vCPUs (AMD EPYC).", "The DFT code, double-range-separated hybrid single point with band energies (4 atoms, 216 k-points, bands at 3 k-points): 50 s on 16 vCPUs (AMD EPYC).", "Together these used 18 vCPU-minutes."]}}